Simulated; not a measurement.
{"formula": "Na2PbPuCl8", "space_group": "P2/m", "property": "electric field gradients and quadrupole couplings", "method": {"name": "r²SCAN+U (U = 1 eV on Pu)", "program": "dft", "known_error": "In our tests on 74 crystals, none a known magnet or with a U, 83 quadrupole couplings lay typically 10% from the measured ones, but small ones can be far off, and in four salts with nearly degenerate d orbitals Fe's Mössbauer splittings were mostly 1.6 to 3 times too large."}, "notes": ["The gradients are for atoms at rest. Vzz is the tensor's principal value of largest size. A coupling is the size of eQVzz/h, for the isotope's tabulated quadrupole moment Q (Stone, IAEA, INDC(NDS)-0833, 2021). A site's number counts its element's sites in the structure's order.", "Spin–orbit coupling is left out, which can move the gradients at and beside Pb and Pu. In our tests it moved some heavy elements' by next to nothing, and Bi's in Bi₂Se₃ by over half.", "We haven't compared a gradient at Pb with measurement, so the known error doesn't cover it.", "The gradients are those of the magnetic state, whose order, uneven filling of the orbitals or slight distortion can give a site a gradient or an asymmetry that the structure's symmetry forbids. Where it makes a site's atoms differ, the largest is given. An NQR line leaves out the hyperfine field of that order, which would split it.", "The remaining notes are on the crystal's structure and ground state.", "Without spin–orbit coupling, the gap in r²SCAN+U of a compound of Pb, Bi or Po can be far wider than the real one, as it is in PbTe and Bi₂Te₃.", "r²SCAN+U can choose the wrong magnetic order, or give one to a crystal that really has none."], "caution": "The crystal's structure or ground state is in some doubt; see the notes after the results.", "values": {"sites": {"Na": {"Vzz_1e21_V_per_m2": 0.63, "asymmetry": 0.32, "isotope": "23Na", "quadrupole_coupling_size_MHz": 1.6, "highest_NQR_line_MHz": 0.812}, "Pb": {"Vzz_1e21_V_per_m2": -36.2, "asymmetry": 0.3}, "Pu": {"Vzz_1e21_V_per_m2": null}, "Cl1": {"Vzz_1e21_V_per_m2": 5.16, "asymmetry": 0.55, "Vzz_axis": "towards a neighbouring Pb", "isotope": "35Cl", "quadrupole_coupling_size_MHz": 10.2, "highest_NQR_line_MHz": 5.35}, "Cl2": {"Vzz_1e21_V_per_m2": 6.86, "asymmetry": 0.21, "Vzz_axis": "towards a neighbouring Pu", "isotope": "35Cl", "quadrupole_coupling_size_MHz": 13.6, "highest_NQR_line_MHz": 6.83}, "Cl3": {"Vzz_1e21_V_per_m2": -6.64, "asymmetry": 0.56, "Vzz_axis": "at 84° to its shortest bond (to Pu)", "isotope": "35Cl", "quadrupole_coupling_size_MHz": 13.1, "highest_NQR_line_MHz": 6.9}}}, "structure": {"cell": {"a": 6.42, "b": 8.505, "c": 6.46, "beta": 92.27}, "sites": [["Na", "2i", 0, 0.2408, 0], ["Pb", "1g", 0.5, 0, 0.5], ["Pu", "1h", 0.5, 0.5, 0.5], ["Cl", "2m", 0.2324, 0, 0.1532], ["Cl", "2n", 0.2398, 0.5, 0.1806], ["Cl", "4o", 0.2712, 0.2776, 0.657]], "relaxed_in": "r²SCAN+U (U = 1 eV on Pu)", "starting_structure": "a calculated one from the Alexandria database"}, "ground_state": {"method": "r²SCAN+U", "program": "dft", "energy_above_hull_meV_per_atom": 42, "magnetic_order": "ferromagnetic", "kind_of_order_is_decided_in_this_method": false}, "notes_on_the_results": {"notes": ["In 10²¹ V/m², Vzz comes out as −21.2 (asymmetry 0.49) at Pu. That isn't given as a value, since the f shell may be partly filled, and this calculation can't be relied on for which of its orbitals are filled.", "By Löwdin's projections, Cl1's p orbital along the axis of Vzz holds 1.79 electrons, and the two across it 1.93 each on average; Cl2's p orbital along the axis of Vzz holds 1.73 electrons, and the two across it 1.86 each on average; Cl3's p orbital along the axis of Vzz holds 1.87 electrons, and the two across it 1.76 each on average. These counts move charge from anions to cations, so they compare only between sites with like neighbours, and to about 0.03 electron. In our tests an imbalance of under 0.2 electron followed the gradient poorly.", "The remaining notes are on the crystal's structure and ground state.", "The ground state's moments on plutonium are the spins alone, without the orbital moments that spin–orbit coupling brings. The real moments on plutonium, and their order, may be quite different, or they may vanish.", "The magnetic order is undecided, since the lowest states are too close to rank with confidence.", "The electrons with a U may settle in several states, and this is the lowest that a search found in this cell."]}, "run_times": {"this_property": ["r²SCAN+U single point with electric field gradients (12 atoms, 120 k-points, spin-polarised): 34 s on 16 vCPUs (Intel Xeon).", "r²SCAN+U single point (12 atoms, 120 k-points, spin-polarised): 32 s on 16 vCPUs (Intel Xeon).", "Together these used 18 vCPU-minutes."]}}